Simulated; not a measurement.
{"material": "amorphous La₀.₆Nb₀.₄O₁.₉ on GaN", "family": "amorphous insulators on GaN and silicon carbide", "design": {"channel": "GaN", "host": "La", "guest": "Nb", "share": 0.4, "nitrogen": 0}, "what": "one periodic stack of amorphous La₀.₆Nb₀.₄O₁.₉ and GaN(0001), with two interfaces", "formula": "Ga120La20Nb14H18N120O74", "method": "Quenched from the melt with the learned potential PET-MAD, and partly relaxed in r²SCAN with the channel's inner planes held. The barriers use this stack's line-up, HSE06 edges for the channel, and dielectric-dependent PBE0 edges for the vibrating glass. The channel is two mirrored halves, whose backs are capped with hydrogen and face each other across a gap.", "check_against_measurements": {"summary": "Barriers for holes were compared with 18 photoemission values from three groups, mostly of simple oxides on GaN. A change of insulator within one group's values was 0.63 eV off, against 1.03 eV for predicting no change, but among the metal oxides alone it was hardly better than predicting no change. Barriers for electrons failed the same check (1.6 eV off, no better than no change), and oxynitrides, the interface's own dipole and the other properties are unchecked.", "properties": {"barrier for holes": {"bar": "missed, with an error in a change of 0.63 eV, where 0.5 was allowed and predicting no change gives 1.03", "least_change_taken_as_resolved": "0.65 eV"}}, "failed": {"barrier for electrons": "an error in a change of 1.63 eV, against a bar of 0.50 and 1.60 for predicting no change"}}, "known_limit": "Against 12 measured cases on GaN and SiC, ten of this method's conduction edges were within about 0.8 eV, as often high as low. MgO's was about 3 eV too low, and that of an oxide of Al and Ti 1.5 eV too high. So a change in the barrier for electrons between insulators was no better than predicting none.", "caveats": ["By our own rule, a cell is partly crystallised if its cations' strongest Bragg peak is over half a perfect crystal's. Glassy ones have 0.15 to 0.4 of it, and some lie between.", "The hybrid's gaps of these glasses can miss those of real films by about 2 eV either way. Silica's is 9.9 eV against a measured 8.9 (Afanas'ev and Stesmans, 2000), and MgO's barriers on GaN are 2.3 eV for holes and 0.1 for electrons, against a measured 1.2 and 2.8 (Supardan and colleagues, 2019)."], "against_photoemission": "This very pair wasn't compared. In the check's La₂O₃ on GaN, the barrier for holes is 0.97 eV below one group's measured value. This design may miss by another amount.", "quench_ps": 13.8, "partly_crystallised": false, "strongest_bragg_peak_of_the_cations": 0.348, "barriers_ev": {"electrons": 1.364, "holes": 0.867}, "r2scan_gap_at_one_k_point_ev": 2.336, "largest_force_left_ev_angstrom": 0.372, "structure_from_learned_potential": {"lattice_angstrom": [[9.567, 5.524, 0.0], [-9.567, 5.524, 0.0], [0.0, 0.0, 47.012]], "sites_fractional": [["Ga", 0.0069, 0.5001, 0.5973], ["Ga", 0.172, 0.8383, 0.5985], ["Ga", 0.0013, 0.9946, 0.5996], ["Ga", 0.1581, 0.3219, 0.5957], ["Ga", 0.3324, 0.665, 0.5982], ["Ga", 0.3437, 0.175, 0.5974], ["Ga", 0.5004, 0.4999, 0.5868], ["Ga", 0.664, 0.8331, 0.5977], ["Ga", 0.4981, 0.0007, 0.598], ["Ga", 0.6715, 0.3355, 0.5882], ["Ga", 0.8219, 0.6599, 0.5966], ["Ga", 0.8332, 0.1672, 0.5995], ["N", 0.1705, 0.6695, 0.5836], ["N", 0.335, 0.0048, 0.5833], ["N", 0.1685, 0.1616, 0.5839], ["N", 0.3287, 0.4945, 0.5837], ["N", 0.4972, 0.8321, 0.5841], ["N", 0.506, 0.3368, 0.5801], ["N", 0.6639, 0.6697, 0.581], ["N", 0.8347, 0.9998, 0.585], ["N", 0.6668, 0.1657, 0.5831], ["N", 0.8399, 0.5014, 0.5826], ["N", 0.9962, 0.8263, 0.5846], ["N", 0.9963, 0.3304, 0.5828], ["Ga", 0.1674, 0.6679, 0.5421], ["Ga", 0.3333, 1.0, 0.542], ["Ga", 0.1662, 0.1648, 0.5421], ["Ga", 0.3298, 0.4998, 0.5407], ["Ga", 0.4996, 0.833, 0.5422], ["Ga", 0.4988, 0.3312, 0.5387], ["Ga", 0.6692, 0.67, 0.5398], ["Ga", 0.8345, 0.0004, 0.5428], ["Ga", 0.6669, 0.1637, 0.541], ["Ga", 0.8368, 0.5025, 0.5406], ["Ga", 0.0007, 0.8335, 0.5426], ["Ga", 0.9982, 0.3325, 0.5416], ["N", 0.0, 0.5, 0.528], ["N", 0.1667, 0.8333, 0.528], ["N", 0.0, 0.0, 0.528], ["N", 0.1667, 0.3333, 0.528], ["N", 0.3333, 0.6667, 0.528], ["N", 0.3333, 0.1667, 0.528], ["N", 0.5, 0.5, 0.528], ["N", 0.6667, 0.8333, 0.528], ["N", 0.5, 0.0, 0.528], ["N", 0.6667, 0.3333, 0.528], ["N", 0.8333, 0.6667, 0.528], ["N", 0.8333, 0.1667, 0.528], ["Ga", 0.0, 0.5, 0.4863], ["Ga", 0.1667, 0.8333, 0.4863], ["Ga", 0.0, 0.0, 0.4863], ["Ga", 0.1667, 0.3333, 0.4863], ["Ga", 0.3333, 0.6667, 0.4863], ["Ga", 0.3333, 0.1667, 0.4863], ["Ga", 0.5, 0.5, 0.4863], ["Ga", 0.6667, 0.8333, 0.4863], ["Ga", 0.5, 0.0, 0.4863], ["Ga", 0.6667, 0.3333, 0.4863], ["Ga", 0.8333, 0.6667, 0.4863], ["Ga", 0.8333, 0.1667, 0.4863], ["N", 0.1667, 0.6667, 0.4727], ["N", 0.3333, 1.0, 0.4727], ["N", 0.1667, 0.1667, 0.4727], ["N", 0.3333, 0.5, 0.4727], ["N", 0.5, 0.8333, 0.4727], ["N", 0.5, 0.3333, 0.4727], ["N", 0.6667, 0.6667, 0.4727], ["N", 0.8333, 1.0, 0.4727], ["N", 0.6667, 0.1667, 0.4727], ["N", 0.8333, 0.5, 0.4727], ["N", 0.0, 0.8333, 0.4727], ["N", 1.0, 0.3333, 0.4727], ["Ga", 0.1667, 0.6667, 0.4311], ["Ga", 0.3333, 1.0, 0.4311], ["Ga", 0.1667, 0.1667, 0.4311], ["Ga", 0.3333, 0.5, 0.4311], ["Ga", 0.5, 0.8333, 0.4311], ["Ga", 0.5, 0.3333, 0.4311], ["Ga", 0.6667, 0.6667, 0.4311], ["Ga", 0.8333, 1.0, 0.4311], ["Ga", 0.6667, 0.1667, 0.4311], ["Ga", 0.8333, 0.5, 0.4311], ["Ga", 0.0, 0.8333, 0.4311], ["Ga", 1.0, 0.3333, 0.4311], ["N", 0.0, 0.5, 0.4175], ["N", 0.1667, 0.8333, 0.4175], ["N", 0.0, 0.0, 0.4175], ["N", 0.1667, 0.3333, 0.4175], ["N", 0.3333, 0.6667, 0.4175], ["N", 0.3333, 0.1667, 0.4175], ["N", 0.5, 0.5, 0.4175], ["N", 0.6667, 0.8333, 0.4175], ["N", 0.5, 0.0, 0.4175], ["N", 0.6667, 0.3333, 0.4175], ["N", 0.8333, 0.6667, 0.4175], ["N", 0.8333, 0.1667, 0.4175], ["Ga", 0.0, 0.5, 0.3758], ["Ga", 0.1667, 0.8333, 0.3758], ["Ga", 0.0, 0.0, 0.3758], ["Ga", 0.1667, 0.3333, 0.3758], ["Ga", 0.3333, 0.6667, 0.3758], ["Ga", 0.3333, 0.1667, 0.3758], ["Ga", 0.5, 0.5, 0.3758], ["Ga", 0.6667, 0.8333, 0.3758], ["Ga", 0.5, 0.0, 0.3758], ["Ga", 0.6667, 0.3333, 0.3758], ["Ga", 0.8333, 0.6667, 0.3758], ["Ga", 0.8333, 0.1667, 0.3758], ["N", 0.1667, 0.6667, 0.3622], ["N", 0.3333, 1.0, 0.3622], ["N", 0.1667, 0.1667, 0.3622], ["N", 0.3333, 0.5, 0.3622], ["N", 0.5, 0.8333, 0.3622], ["N", 0.5, 0.3333, 0.3622], ["N", 0.6667, 0.6667, 0.3622], ["N", 0.8333, 1.0, 0.3622], ["N", 0.6667, 0.1667, 0.3622], ["N", 0.8333, 0.5, 0.3622], ["N", 0.0, 0.8333, 0.3622], ["N", 1.0, 0.3333, 0.3622], ["H", 0.3333, 1.0, 0.3405], ["H", 0.1667, 0.1667, 0.3405], ["H", 0.3333, 0.5, 0.3405], ["H", 0.5, 0.8333, 0.3405], ["H", 0.6667, 0.6667, 0.3405], ["H", 0.6667, 0.1667, 0.3405], ["H", 0.8333, 0.5, 0.3405], ["H", 0.0, 0.8333, 0.3405], ["H", 1.0, 0.3333, 0.3405], ["Ga", 0.0012, 0.5014, 0.0014], ["Ga", 0.1669, 0.8349, 0.0018], ["Ga", 0.9968, 0.0015, 0.0016], ["Ga", 0.1708, 0.334, 0.9982], ["Ga", 0.3332, 0.6628, 0.0031], ["Ga", 0.3308, 0.1656, 0.0012], ["Ga", 0.5044, 0.5064, 0.9987], ["Ga", 0.6659, 0.843, 0.9989], ["Ga", 0.4943, 0.9966, 0.0028], ["Ga", 0.661, 0.3281, 0.9967], ["Ga", 0.8325, 0.6636, 0.0003], ["Ga", 0.8389, 0.1734, 0.9996], ["N", 0.1676, 0.6694, 0.0144], ["N", 0.3304, 0.0006, 0.015], ["N", 0.1649, 0.1663, 0.0139], ["N", 0.3359, 0.4983, 0.0138], ["N", 0.4979, 0.8321, 0.0148], ["N", 0.4987, 0.3345, 0.0125], ["N", 0.6709, 0.6749, 0.0127], ["N", 0.8337, 0.005, 0.0137], ["N", 0.6651, 0.1648, 0.0127], ["N", 0.8284, 0.4943, 0.0128], ["N", 0.9987, 0.833, 0.0134], ["N", 0.0059, 0.3377, 0.0137], ["Ga", 0.1667, 0.6669, 0.0559], ["Ga", 0.333, 0.0004, 0.0562], ["Ga", 0.1666, 0.1673, 0.0553], ["Ga", 0.3337, 0.4986, 0.0552], ["Ga", 0.5005, 0.8332, 0.056], ["Ga", 0.5006, 0.334, 0.0545], ["Ga", 0.667, 0.6679, 0.0546], ["Ga", 0.8329, 0.0006, 0.0553], ["Ga", 0.6673, 0.1675, 0.0547], ["Ga", 0.8319, 0.4984, 0.0548], ["Ga", 0.9995, 0.8332, 0.0554], ["Ga", 0.0013, 0.3336, 0.0551], ["N", 0.0, 0.5, 0.0689], ["N", 0.1667, 0.8333, 0.0689], ["N", 0.0, 0.0, 0.0689], ["N", 0.1667, 0.3333, 0.0689], ["N", 0.3333, 0.6667, 0.0689], ["N", 0.3333, 0.1667, 0.0689], ["N", 0.5, 0.5, 0.0689], ["N", 0.6667, 0.8333, 0.0689], ["N", 0.5, 0.0, 0.0689], ["N", 0.6667, 0.3333, 0.0689], ["N", 0.8333, 0.6667, 0.0689], ["N", 0.8333, 0.1667, 0.0689], ["Ga", 0.0, 0.5, 0.1105], ["Ga", 0.1667, 0.8333, 0.1105], ["Ga", 0.0, 0.0, 0.1105], ["Ga", 0.1667, 0.3333, 0.1105], ["Ga", 0.3333, 0.6667, 0.1105], ["Ga", 0.3333, 0.1667, 0.1105], ["Ga", 0.5, 0.5, 0.1105], ["Ga", 0.6667, 0.8333, 0.1105], ["Ga", 0.5, 0.0, 0.1105], ["Ga", 0.6667, 0.3333, 0.1105], ["Ga", 0.8333, 0.6667, 0.1105], ["Ga", 0.8333, 0.1667, 0.1105], ["N", 0.1667, 0.6667, 0.1241], ["N", 0.3333, 1.0, 0.1241], ["N", 0.1667, 0.1667, 0.1241], ["N", 0.3333, 0.5, 0.1241], ["N", 0.5, 0.8333, 0.1241], ["N", 0.5, 0.3333, 0.1241], ["N", 0.6667, 0.6667, 0.1241], ["N", 0.8333, 1.0, 0.1241], ["N", 0.6667, 0.1667, 0.1241], ["N", 0.8333, 0.5, 0.1241], ["N", 0.0, 0.8333, 0.1241], ["N", 1.0, 0.3333, 0.1241], ["Ga", 0.1667, 0.6667, 0.1657], ["Ga", 0.3333, 1.0, 0.1657], ["Ga", 0.1667, 0.1667, 0.1657], ["Ga", 0.3333, 0.5, 0.1657], ["Ga", 0.5, 0.8333, 0.1657], ["Ga", 0.5, 0.3333, 0.1657], ["Ga", 0.6667, 0.6667, 0.1657], ["Ga", 0.8333, 1.0, 0.1657], ["Ga", 0.6667, 0.1667, 0.1657], ["Ga", 0.8333, 0.5, 0.1657], ["Ga", 0.0, 0.8333, 0.1657], ["Ga", 1.0, 0.3333, 0.1657], ["N", 0.0, 0.5, 0.1793], ["N", 0.1667, 0.8333, 0.1793], ["N", 0.0, 0.0, 0.1793], ["N", 0.1667, 0.3333, 0.1793], ["N", 0.3333, 0.6667, 0.1793], ["N", 0.3333, 0.1667, 0.1793], ["N", 0.5, 0.5, 0.1793], ["N", 0.6667, 0.8333, 0.1793], ["N", 0.5, 0.0, 0.1793], ["N", 0.6667, 0.3333, 0.1793], ["N", 0.8333, 0.6667, 0.1793], ["N", 0.8333, 0.1667, 0.1793], ["Ga", 0.0, 0.5, 0.221], ["Ga", 0.1667, 0.8333, 0.221], ["Ga", 0.0, 0.0, 0.221], ["Ga", 0.1667, 0.3333, 0.221], ["Ga", 0.3333, 0.6667, 0.221], ["Ga", 0.3333, 0.1667, 0.221], ["Ga", 0.5, 0.5, 0.221], ["Ga", 0.6667, 0.8333, 0.221], ["Ga", 0.5, 0.0, 0.221], ["Ga", 0.6667, 0.3333, 0.221], ["Ga", 0.8333, 0.6667, 0.221], ["Ga", 0.8333, 0.1667, 0.221], ["N", 0.1667, 0.6667, 0.2346], ["N", 0.3333, 1.0, 0.2346], ["N", 0.1667, 0.1667, 0.2346], ["N", 0.3333, 0.5, 0.2346], ["N", 0.5, 0.8333, 0.2346], ["N", 0.5, 0.3333, 0.2346], ["N", 0.6667, 0.6667, 0.2346], ["N", 0.8333, 1.0, 0.2346], ["N", 0.6667, 0.1667, 0.2346], ["N", 0.8333, 0.5, 0.2346], ["N", 0.0, 0.8333, 0.2346], ["N", 1.0, 0.3333, 0.2346], ["H", 0.3333, 1.0, 0.2563], ["H", 0.1667, 0.1667, 0.2563], ["H", 0.3333, 0.5, 0.2563], ["H", 0.5, 0.8333, 0.2563], ["H", 0.6667, 0.6667, 0.2563], ["H", 0.6667, 0.1667, 0.2563], ["H", 0.8333, 0.5, 0.2563], ["H", 0.0, 0.8333, 0.2563], ["H", 1.0, 0.3333, 0.2563], ["O", 0.7902, 0.4497, 0.6813], ["La", 0.8203, 0.9868, 0.6635], ["O", 0.8921, 0.4202, 0.8102], ["Nb", 0.1397, 0.9951, 0.9413], ["O", 0.6493, 0.8026, 0.6362], ["O", 0.9966, 0.996, 0.9607], ["O", 0.4395, 0.8183, 0.8318], ["La", 0.6426, 0.203, 0.668], ["O", 0.806, 0.1569, 0.638], ["O", 0.4243, 0.3113, 0.8712], ["O", 0.006, 0.9844, 0.6387], ["O", 0.8875, 0.4914, 0.9129], ["O", 0.6688, 0.1963, 0.7232], ["O", 0.0956, 0.4535, 0.6922], ["La", 0.2377, 0.0975, 0.6648], ["O", 0.6253, 0.2923, 0.9583], ["O", 0.2081, 0.9857, 0.77], ["O", 0.1923, 0.0914, 0.9069], ["La", 0.2857, 0.8772, 0.8037], ["O", 0.5469, 0.3928, 0.7108], ["O", 0.5355, 0.5284, 0.9603], ["O", 0.5728, 0.1962, 0.842], ["O", 0.1817, 0.333, 0.9596], ["La", 0.0625, 0.9092, 0.8696], ["O", 0.8829, 0.5164, 0.7344], ["O", 0.527, 0.7361, 0.7724], ["La", 0.0413, 0.3575, 0.931], ["O", 0.3295, 0.6606, 0.9629], ["O", 0.7377, 0.0444, 0.8377], ["Nb", 0.9796, 0.6363, 0.9354], ["O", 0.7785, 0.5818, 0.8107], ["O", 0.645, 0.0066, 0.6879], ["O", 0.9151, 0.1448, 0.7097], ["O", 0.5096, 0.1553, 0.9034], ["O", 0.2695, 0.6303, 0.7922], ["O", 0.8552, 0.2076, 0.9612], ["O", 0.761, 0.6754, 0.6909], ["Nb", 0.733, 0.5195, 0.7113], ["La", 0.1312, 0.6243, 0.7319], ["O", 0.7557, 0.0618, 0.7662], ["O", 0.4498, 0.9652, 0.9634], ["Nb", 0.8119, 0.52, 0.7732], ["O", 0.0001, 0.0817, 0.8615], ["La", 0.2898, 0.6752, 0.8745], ["O", 0.1167, 0.3419, 0.8162], ["O", 0.6884, 0.8669, 0.7294], ["O", 0.3998, 0.5478, 0.8402], ["O", 0.9896, 0.0478, 0.7851], ["La", 0.9722, 0.6699, 0.6584], ["Nb", 0.463, 0.6899, 0.8117], ["O", 0.47, 0.0449, 0.7816], ["Nb", 0.1755, 0.4597, 0.6573], ["La", 0.4242, 0.1523, 0.737], ["O", 0.8885, 0.6487, 0.8636], ["La", 0.2159, 0.307, 0.8569], ["O", 0.6631, 0.8771, 0.9607], ["O", 0.4161, 0.0733, 0.6885], ["O", 0.2965, 0.9537, 0.8611], ["O", 0.2308, 0.155, 0.7103], ["Nb", 0.8135, 0.021, 0.8697], ["O", 0.3224, 0.5579, 0.7344], ["O", 0.3248, 0.6301, 0.6379], ["La", 0.4756, 0.3417, 0.9311], ["O", 0.6011, 0.5494, 0.9033], ["Nb", 0.0849, 0.4677, 0.7975], ["O", 0.3, 0.1313, 0.9615], ["O", 0.8226, 0.1353, 0.8995], ["O", 0.0248, 0.6346, 0.7822], ["O", 0.6503, 0.7433, 0.8197], ["O", 0.142, 0.744, 0.6929], ["O", 0.4005, 0.2418, 0.6335], ["O", 0.5016, 0.0146, 0.6361], ["La", 0.7773, 0.8515, 0.7752], ["O", 0.1158, 0.3008, 0.6343], ["O", 0.0061, 0.8197, 0.9175], ["O", 0.1162, 0.6083, 0.8382], ["O", 0.1865, 0.8499, 0.6374], ["O", 0.3079, 0.4212, 0.6745], ["Nb", 0.4794, 0.734, 0.7296], ["O", 0.033, 0.5105, 0.6362], ["La", 0.1739, 0.3134, 0.7244], ["Nb", 0.9563, 0.6262, 0.8292], ["O", 0.1717, 0.6979, 0.9158], ["O", 0.1713, 0.8411, 0.9599], ["O", 0.389, 0.8338, 0.7285], ["O", 0.2846, 0.267, 0.7661], ["O", 0.4911, 0.7118, 0.6901], ["La", 0.6542, 0.1056, 0.936], ["O", 0.7444, 0.6239, 0.7534], ["O", 0.7504, 0.8349, 0.8811], ["O", 0.8493, 0.6562, 0.9604], ["O", 0.2397, 0.1276, 0.8269], ["O", 0.0526, 0.4015, 0.7612], ["Nb", 0.4369, 0.1459, 0.8676], ["O", 0.0543, 0.8187, 0.8231], ["O", 0.4507, 0.8358, 0.9121], ["O", 0.666, 0.3433, 0.7715], ["La", 0.6383, 0.5792, 0.8577], ["Nb", 0.7401, 0.0758, 0.7261], ["La", 0.5495, 0.5851, 0.6601], ["O", 0.7567, 0.6014, 0.6325], ["La", 0.6869, 0.1689, 0.8011], ["O", 0.0251, 0.5329, 0.9622], ["Nb", 0.1766, 0.1146, 0.7889], ["La", 0.7083, 0.7351, 0.9341], ["O", 0.1943, 0.4512, 0.8894], ["Nb", 0.3316, 0.7994, 0.9423], ["La", 0.3788, 0.8526, 0.671]]}, "structure_after_r2scan": {"lattice_angstrom": [[9.567, 5.524, 0.0], [-9.567, 5.524, 0.0], [0.0, 0.0, 47.012]], "sites_fractional": [["Ga", 0.0091, 0.4978, 0.5971], ["Ga", 0.1709, 0.8333, 0.5982], ["Ga", 0.0023, 0.9942, 0.6007], ["Ga", 0.1601, 0.3211, 0.5962], ["Ga", 0.3337, 0.6627, 0.5987], ["Ga", 0.3442, 0.1733, 0.598], ["Ga", 0.5079, 0.4989, 0.5902], ["Ga", 0.6642, 0.8324, 0.5978], ["Ga", 0.4984, 0.0017, 0.5987], ["Ga", 0.6724, 0.3414, 0.5914], ["Ga", 0.8166, 0.6545, 0.5957], ["Ga", 0.8332, 0.1681, 0.5999], ["N", 0.1725, 0.6663, 0.5832], ["N", 0.3337, 0.0029, 0.5835], ["N", 0.1692, 0.16, 0.5841], ["N", 0.3338, 0.4934, 0.5844], ["N", 0.4974, 0.8325, 0.5844], ["N", 0.5054, 0.3342, 0.5801], ["N", 0.664, 0.6713, 0.5803], ["N", 0.8355, 0.0003, 0.5853], ["N", 0.6669, 0.1695, 0.5839], ["N", 0.8436, 0.5012, 0.5823], ["N", 0.9939, 0.8238, 0.5851], ["N", 0.9985, 0.3288, 0.5826], ["Ga", 0.1676, 0.6674, 0.5421], ["Ga", 0.3334, 0.0002, 0.5424], ["Ga", 0.1664, 0.1646, 0.5425], ["Ga", 0.3314, 0.4996, 0.5416], ["Ga", 0.4995, 0.8331, 0.5426], ["Ga", 0.4993, 0.3317, 0.5393], ["Ga", 0.6678, 0.6693, 0.5399], ["Ga", 0.8346, 0.0004, 0.5433], ["Ga", 0.6668, 0.1651, 0.5419], ["Ga", 0.8364, 0.5014, 0.5409], ["Ga", 0.0001, 0.8333, 0.5431], ["Ga", 0.9986, 0.3323, 0.5418], ["N", 0.0, 0.5, 0.528], ["N", 0.1667, 0.8333, 0.528], ["N", 0.0, 0.0, 0.528], ["N", 0.1667, 0.3333, 0.528], ["N", 0.3333, 0.6667, 0.528], ["N", 0.3333, 0.1667, 0.528], ["N", 0.5, 0.5, 0.528], ["N", 0.6667, 0.8333, 0.528], ["N", 0.5, 0.0, 0.528], ["N", 0.6667, 0.3333, 0.528], ["N", 0.8333, 0.6667, 0.528], ["N", 0.8333, 0.1667, 0.528], ["Ga", 0.0, 0.5, 0.4863], ["Ga", 0.1667, 0.8333, 0.4863], ["Ga", 0.0, 0.0, 0.4863], ["Ga", 0.1667, 0.3333, 0.4863], ["Ga", 0.3333, 0.6667, 0.4863], ["Ga", 0.3333, 0.1667, 0.4863], ["Ga", 0.5, 0.5, 0.4863], ["Ga", 0.6667, 0.8333, 0.4863], ["Ga", 0.5, 0.0, 0.4863], ["Ga", 0.6667, 0.3333, 0.4863], ["Ga", 0.8333, 0.6667, 0.4863], ["Ga", 0.8333, 0.1667, 0.4863], ["N", 0.1667, 0.6667, 0.4727], ["N", 0.3333, 1.0, 0.4727], ["N", 0.1667, 0.1667, 0.4727], ["N", 0.3333, 0.5, 0.4727], ["N", 0.5, 0.8333, 0.4727], ["N", 0.5, 0.3333, 0.4727], ["N", 0.6667, 0.6667, 0.4727], ["N", 0.8333, 1.0, 0.4727], ["N", 0.6667, 0.1667, 0.4727], ["N", 0.8333, 0.5, 0.4727], ["N", 0.0, 0.8333, 0.4727], ["N", 1.0, 0.3333, 0.4727], ["Ga", 0.1667, 0.6667, 0.4311], ["Ga", 0.3333, 1.0, 0.4311], ["Ga", 0.1667, 0.1667, 0.4311], ["Ga", 0.3333, 0.5, 0.4311], ["Ga", 0.5, 0.8333, 0.4311], ["Ga", 0.5, 0.3333, 0.4311], ["Ga", 0.6667, 0.6667, 0.4311], ["Ga", 0.8333, 1.0, 0.4311], ["Ga", 0.6667, 0.1667, 0.4311], ["Ga", 0.8333, 0.5, 0.4311], ["Ga", 0.0, 0.8333, 0.4311], ["Ga", 1.0, 0.3333, 0.4311], ["N", 0.0, 0.5, 0.4175], ["N", 0.1667, 0.8333, 0.4175], ["N", 0.0, 0.0, 0.4175], ["N", 0.1667, 0.3333, 0.4175], ["N", 0.3333, 0.6667, 0.4175], ["N", 0.3333, 0.1667, 0.4175], ["N", 0.5, 0.5, 0.4175], ["N", 0.6667, 0.8333, 0.4175], ["N", 0.5, 0.0, 0.4175], ["N", 0.6667, 0.3333, 0.4175], ["N", 0.8333, 0.6667, 0.4175], ["N", 0.8333, 0.1667, 0.4175], ["Ga", 0.0, 0.5, 0.3758], ["Ga", 0.1667, 0.8333, 0.3758], ["Ga", 0.0, 0.0, 0.3758], ["Ga", 0.1667, 0.3333, 0.3758], ["Ga", 0.3333, 0.6667, 0.3758], ["Ga", 0.3333, 0.1667, 0.3758], ["Ga", 0.5, 0.5, 0.3758], ["Ga", 0.6667, 0.8333, 0.3758], ["Ga", 0.5, 0.0, 0.3758], ["Ga", 0.6667, 0.3333, 0.3758], ["Ga", 0.8333, 0.6667, 0.3758], ["Ga", 0.8333, 0.1667, 0.3758], ["N", 0.1667, 0.6667, 0.3622], ["N", 0.3333, 1.0, 0.3622], ["N", 0.1667, 0.1667, 0.3622], ["N", 0.3333, 0.5, 0.3622], ["N", 0.5, 0.8333, 0.3622], ["N", 0.5, 0.3333, 0.3622], ["N", 0.6667, 0.6667, 0.3622], ["N", 0.8333, 1.0, 0.3622], ["N", 0.6667, 0.1667, 0.3622], ["N", 0.8333, 0.5, 0.3622], ["N", 0.0, 0.8333, 0.3622], ["N", 1.0, 0.3333, 0.3622], ["H", 0.3333, 1.0, 0.3405], ["H", 0.1667, 0.1667, 0.3405], ["H", 0.3333, 0.5, 0.3405], ["H", 0.5, 0.8333, 0.3405], ["H", 0.6667, 0.6667, 0.3405], ["H", 0.6667, 0.1667, 0.3405], ["H", 0.8333, 0.5, 0.3405], ["H", 0.0, 0.8333, 0.3405], ["H", 1.0, 0.3333, 0.3405], ["Ga", 0.9993, 0.5019, 0.0012], ["Ga", 0.1662, 0.8362, 0.0013], ["Ga", 0.9967, 0.0026, 0.0013], ["Ga", 0.1691, 0.3346, 0.998], ["Ga", 0.3323, 0.6636, 0.0028], ["Ga", 0.33, 0.1664, 0.0007], ["Ga", 0.5033, 0.5063, 0.9983], ["Ga", 0.6649, 0.8425, 0.999], ["Ga", 0.4931, 0.9965, 0.0026], ["Ga", 0.6587, 0.3288, 0.9964], ["Ga", 0.8312, 0.6647, 0.0004], ["Ga", 0.8365, 0.1737, 0.9992], ["N", 0.1666, 0.6702, 0.0143], ["N", 0.3298, 0.0016, 0.0149], ["N", 0.1645, 0.1673, 0.0138], ["N", 0.3348, 0.4989, 0.0137], ["N", 0.4969, 0.8325, 0.0149], ["N", 0.4973, 0.3348, 0.0126], ["N", 0.6694, 0.6746, 0.0129], ["N", 0.8334, 0.0059, 0.0136], ["N", 0.6632, 0.1655, 0.0128], ["N", 0.8269, 0.495, 0.0128], ["N", 0.9984, 0.8341, 0.0135], ["N", 0.0043, 0.3382, 0.0136], ["Ga", 0.1666, 0.6671, 0.0557], ["Ga", 0.3328, 0.0006, 0.0559], ["Ga", 0.1666, 0.1674, 0.0551], ["Ga", 0.3335, 0.4986, 0.055], ["Ga", 0.5003, 0.8332, 0.0558], ["Ga", 0.5003, 0.334, 0.0543], ["Ga", 0.6667, 0.6679, 0.0545], ["Ga", 0.833, 0.0009, 0.055], ["Ga", 0.6669, 0.1675, 0.0545], ["Ga", 0.8315, 0.4984, 0.0547], ["Ga", 0.9996, 0.8334, 0.0552], ["Ga", 0.0011, 0.3337, 0.0548], ["N", 0.0, 0.5, 0.0689], ["N", 0.1667, 0.8333, 0.0689], ["N", 0.0, 0.0, 0.0689], ["N", 0.1667, 0.3333, 0.0689], ["N", 0.3333, 0.6667, 0.0689], ["N", 0.3333, 0.1667, 0.0689], ["N", 0.5, 0.5, 0.0689], ["N", 0.6667, 0.8333, 0.0689], ["N", 0.5, 0.0, 0.0689], ["N", 0.6667, 0.3333, 0.0689], ["N", 0.8333, 0.6667, 0.0689], ["N", 0.8333, 0.1667, 0.0689], ["Ga", 0.0, 0.5, 0.1105], ["Ga", 0.1667, 0.8333, 0.1105], ["Ga", 0.0, 0.0, 0.1105], ["Ga", 0.1667, 0.3333, 0.1105], ["Ga", 0.3333, 0.6667, 0.1105], ["Ga", 0.3333, 0.1667, 0.1105], ["Ga", 0.5, 0.5, 0.1105], ["Ga", 0.6667, 0.8333, 0.1105], ["Ga", 0.5, 0.0, 0.1105], ["Ga", 0.6667, 0.3333, 0.1105], ["Ga", 0.8333, 0.6667, 0.1105], ["Ga", 0.8333, 0.1667, 0.1105], ["N", 0.1667, 0.6667, 0.1241], ["N", 0.3333, 1.0, 0.1241], ["N", 0.1667, 0.1667, 0.1241], ["N", 0.3333, 0.5, 0.1241], ["N", 0.5, 0.8333, 0.1241], ["N", 0.5, 0.3333, 0.1241], ["N", 0.6667, 0.6667, 0.1241], ["N", 0.8333, 1.0, 0.1241], ["N", 0.6667, 0.1667, 0.1241], ["N", 0.8333, 0.5, 0.1241], ["N", 0.0, 0.8333, 0.1241], ["N", 1.0, 0.3333, 0.1241], ["Ga", 0.1667, 0.6667, 0.1657], ["Ga", 0.3333, 1.0, 0.1657], ["Ga", 0.1667, 0.1667, 0.1657], ["Ga", 0.3333, 0.5, 0.1657], ["Ga", 0.5, 0.8333, 0.1657], ["Ga", 0.5, 0.3333, 0.1657], ["Ga", 0.6667, 0.6667, 0.1657], ["Ga", 0.8333, 1.0, 0.1657], ["Ga", 0.6667, 0.1667, 0.1657], ["Ga", 0.8333, 0.5, 0.1657], ["Ga", 0.0, 0.8333, 0.1657], ["Ga", 1.0, 0.3333, 0.1657], ["N", 0.0, 0.5, 0.1793], ["N", 0.1667, 0.8333, 0.1793], ["N", 0.0, 0.0, 0.1793], ["N", 0.1667, 0.3333, 0.1793], ["N", 0.3333, 0.6667, 0.1793], ["N", 0.3333, 0.1667, 0.1793], ["N", 0.5, 0.5, 0.1793], ["N", 0.6667, 0.8333, 0.1793], ["N", 0.5, 0.0, 0.1793], ["N", 0.6667, 0.3333, 0.1793], ["N", 0.8333, 0.6667, 0.1793], ["N", 0.8333, 0.1667, 0.1793], ["Ga", 0.0, 0.5, 0.221], ["Ga", 0.1667, 0.8333, 0.221], ["Ga", 0.0, 0.0, 0.221], ["Ga", 0.1667, 0.3333, 0.221], ["Ga", 0.3333, 0.6667, 0.221], ["Ga", 0.3333, 0.1667, 0.221], ["Ga", 0.5, 0.5, 0.221], ["Ga", 0.6667, 0.8333, 0.221], ["Ga", 0.5, 0.0, 0.221], ["Ga", 0.6667, 0.3333, 0.221], ["Ga", 0.8333, 0.6667, 0.221], ["Ga", 0.8333, 0.1667, 0.221], ["N", 0.1667, 0.6667, 0.2346], ["N", 0.3333, 1.0, 0.2346], ["N", 0.1667, 0.1667, 0.2346], ["N", 0.3333, 0.5, 0.2346], ["N", 0.5, 0.8333, 0.2346], ["N", 0.5, 0.3333, 0.2346], ["N", 0.6667, 0.6667, 0.2346], ["N", 0.8333, 1.0, 0.2346], ["N", 0.6667, 0.1667, 0.2346], ["N", 0.8333, 0.5, 0.2346], ["N", 0.0, 0.8333, 0.2346], ["N", 1.0, 0.3333, 0.2346], ["H", 0.3333, 1.0, 0.2563], ["H", 0.1667, 0.1667, 0.2563], ["H", 0.3333, 0.5, 0.2563], ["H", 0.5, 0.8333, 0.2563], ["H", 0.6667, 0.6667, 0.2563], ["H", 0.6667, 0.1667, 0.2563], ["H", 0.8333, 0.5, 0.2563], ["H", 0.0, 0.8333, 0.2563], ["H", 1.0, 0.3333, 0.2563], ["O", 0.7984, 0.4509, 0.6813], ["La", 0.8142, 0.983, 0.6633], ["O", 0.863, 0.4249, 0.8083], ["Nb", 0.139, 0.9975, 0.9406], ["O", 0.6543, 0.7953, 0.6358], ["O", 0.9976, 0.9979, 0.9608], ["O", 0.4248, 0.8155, 0.8335], ["La", 0.6365, 0.2005, 0.6691], ["O", 0.8026, 0.1557, 0.6381], ["O", 0.4201, 0.3142, 0.87], ["O", 0.009, 0.9855, 0.6398], ["O", 0.8761, 0.4981, 0.9125], ["O", 0.6616, 0.1877, 0.7242], ["O", 0.0922, 0.4506, 0.6923], ["La", 0.2428, 0.1422, 0.6683], ["O", 0.618, 0.2937, 0.9581], ["O", 0.2141, 0.0036, 0.7724], ["O", 0.1902, 0.0948, 0.9062], ["La", 0.2919, 0.8998, 0.8085], ["O", 0.5445, 0.4018, 0.7021], ["O", 0.5318, 0.5258, 0.9601], ["O", 0.5045, 0.1355, 0.8365], ["O", 0.1746, 0.3325, 0.9595], ["La", 0.0357, 0.9088, 0.8693], ["O", 0.8621, 0.4969, 0.7349], ["O", 0.509, 0.7219, 0.7721], ["La", 0.0347, 0.3589, 0.9307], ["O", 0.3267, 0.6599, 0.963], ["O", 0.7227, 0.0553, 0.8403], ["Nb", 0.9738, 0.6388, 0.9355], ["O", 0.7662, 0.6037, 0.8054], ["O", 0.6412, 0.0041, 0.6882], ["O", 0.9119, 0.1348, 0.7106], ["O", 0.499, 0.1532, 0.9006], ["O", 0.2532, 0.6326, 0.7934], ["O", 0.8457, 0.209, 0.9612], ["O", 0.7664, 0.678, 0.6871], ["Nb", 0.728, 0.5224, 0.7093], ["La", 0.1144, 0.6214, 0.7324], ["O", 0.7537, 0.057, 0.7667], ["O", 0.4485, 0.9638, 0.9636], ["Nb", 0.7898, 0.5041, 0.7719], ["O", 0.9927, 0.0966, 0.862], ["La", 0.268, 0.6797, 0.8738], ["O", 0.0798, 0.3468, 0.8208], ["O", 0.6717, 0.8592, 0.7299], ["O", 0.3857, 0.5435, 0.8386], ["O", 0.9625, 0.0149, 0.7911], ["La", 0.9598, 0.6636, 0.6571], ["Nb", 0.4449, 0.6887, 0.8113], ["O", 0.4684, 0.0246, 0.7791], ["Nb", 0.1677, 0.4536, 0.6574], ["La", 0.4175, 0.1295, 0.738], ["O", 0.8672, 0.6551, 0.8601], ["La", 0.2092, 0.3159, 0.857], ["O", 0.6605, 0.8729, 0.961], ["O", 0.4035, 0.074, 0.6881], ["O", 0.2636, 0.9323, 0.8655], ["O", 0.2362, 0.1658, 0.7158], ["Nb", 0.8073, 0.0336, 0.8708], ["O", 0.3041, 0.5564, 0.7353], ["O", 0.3215, 0.6213, 0.6383], ["La", 0.4694, 0.3462, 0.9291], ["O", 0.5865, 0.5566, 0.9024], ["Nb", 0.0662, 0.4742, 0.7989], ["O", 0.298, 0.1344, 0.9612], ["O", 0.8211, 0.1482, 0.9012], ["O", 0.0065, 0.6349, 0.7808], ["O", 0.6341, 0.75, 0.8206], ["O", 0.1174, 0.7349, 0.6928], ["O", 0.406, 0.2459, 0.6336], ["O", 0.497, 0.0102, 0.6367], ["La", 0.7569, 0.8254, 0.7754], ["O", 0.112, 0.2933, 0.6344], ["O", 0.0017, 0.8216, 0.9176], ["O", 0.0926, 0.6147, 0.837], ["O", 0.1794, 0.8278, 0.6365], ["O", 0.2948, 0.4011, 0.6745], ["Nb", 0.4618, 0.7313, 0.7295], ["O", 0.0301, 0.5014, 0.6359], ["La", 0.1578, 0.3112, 0.729], ["Nb", 0.9411, 0.6418, 0.8252], ["O", 0.1645, 0.6949, 0.9171], ["O", 0.1701, 0.8443, 0.9599], ["O", 0.3715, 0.8321, 0.7275], ["O", 0.23, 0.2697, 0.7757], ["O", 0.4732, 0.702, 0.6905], ["La", 0.6452, 0.1145, 0.9351], ["O", 0.7235, 0.6086, 0.7492], ["O", 0.7589, 0.8498, 0.882], ["O", 0.8458, 0.6602, 0.9609], ["O", 0.227, 0.1168, 0.832], ["O", 0.036, 0.4006, 0.7629], ["Nb", 0.4024, 0.1312, 0.8667], ["O", 0.0454, 0.8338, 0.8213], ["O", 0.4434, 0.8352, 0.9114], ["O", 0.635, 0.3301, 0.7723], ["La", 0.6223, 0.5831, 0.8564], ["Nb", 0.7355, 0.0678, 0.7266], ["La", 0.5367, 0.5732, 0.661], ["O", 0.7136, 0.5548, 0.6271], ["La", 0.6787, 0.1626, 0.8003], ["O", 0.0164, 0.5316, 0.9622], ["Nb", 0.1517, 0.1025, 0.7939], ["La", 0.7057, 0.7384, 0.9332], ["O", 0.1859, 0.455, 0.8898], ["Nb", 0.3291, 0.7984, 0.9421], ["La", 0.3569, 0.8501, 0.6709]]}, "definitions": "The barrier for holes is the channel's valence edge less the insulator's, and that for electrons is the insulator's conduction edge less the channel's. By our own rule, the glass's valence edge passes over one filled level for every 20 anions, which in oxides usually puts it 0.2 to 0.7 eV under the highest, and with nitrogen can put it further. Its conduction edge passes over up to as many empty levels that are spread over fewer than ten atoms.", "run_times": ["r²SCAN and HSE06 on the channel's crystal (4 atoms): 11 s on 16 vCPUs (Intel Xeon).", "melt, quench and vibrations of the glass with PET-MAD, 6 runs (93 atoms): 1,767 to 1,867 s each on 4 vCPUs (AMD EPYC).", "r²SCAN relaxation of the glass in the DFT code, 6 runs (93 atoms): 108 to 1,068 s each on 16 vCPUs (AMD EPYC, Intel Xeon).", "levels of the glass in the DFT code, once with HSE06 and twice with dielectric-dependent PBE0, 6 runs (93 atoms): 224 to 519 s each on 16 vCPUs (AMD EPYC, Intel Xeon).", "melt and quench of the insulator on the channel with PET-MAD, 10 runs (276 atoms): 713 to 1,403 s each on 16 vCPUs (AMD EPYC, Intel Xeon).", "r²SCAN relaxation of the stack in the DFT code, 10 runs (366 atoms): 435 to 1,606 s each on 16 vCPUs (AMD EPYC, Intel Xeon)."]}